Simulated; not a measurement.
{"formula": "BaMgGa4", "space_group": "P6/mmm", "property": "orbital make-up of the electronic states", "method": {"name": "r²SCAN, with Löwdin's projections of the states", "program": "our DFT code", "known_error": "In our tests on 61 crystals, our DFT code and VASP agreed within 0.05 eV on a centre and 1 point on a share nine times in ten, but another choice of orbitals often changes a share by 10 to 60% of itself, and typically moves a centre by 0.1 eV, or by 0.3 for an early metal's d and 0.7 for a metal's p."}, "notes": ["Our DFT code projects the states on free atoms' orbitals, made orthogonal by Löwdin's method, and our own script averages over energy, so counts and shares are approximate.", "A shell's centre is the mean energy of the middle 80% of its filled states, over all its element's atoms, and its marks are the means around their 10% and 90% points. Its count includes its share of the bonds, so a formally empty shell has one too.", "Energies are from the Fermi level, and states are counted down to −17 eV. A shell may have gaps between its marks, so its centre is a mean and needn't be a level. Weight in a distant band can pull a mark far out, and the centre too.", "Densities of states are of both spins, and are converged to about 5%, except beside narrow peaks and in dips. Those at the Fermi level are averaged over about 0.1 eV, so beside a steep edge they take in its tail.", "The rest of the states lies in shells that aren't named, such as most elements' outer s, or in no orbital, as between the atoms. Most metals' empty p shells aren't projected on, so their neighbours' counts and shares take in part of that weight.", "The empty d shell of Ba is projected on for the shares, and not for the counts.", "The d shell of Ba is wide enough to take in part of the neighbours' states, so its weight at the Fermi level can be too high.", "These states are calculated without spin–orbit coupling, which would split Ba 5p.", "The remaining notes are on the crystal's structure and ground state.", "The crystal lies 56 meV per atom above another structure of this formula, one from Alexandria in space group Pbam."], "values": {"filled_shells": {"Ba 5p": {"electrons_per_atom": 5.9, "centre_eV": -13.73, "lower_mark_eV": -13.9, "upper_mark_eV": -13.1}, "Ga 4s": {"electrons_per_atom": 1.2, "centre_eV": -6.18, "lower_mark_eV": -9.5, "upper_mark_eV": -1.7}, "Ga 4p": {"electrons_per_atom": 2.5, "centre_eV": -3.09, "lower_mark_eV": -8.1, "upper_mark_eV": -0.5}}, "states_at_the_fermi_level_per_eV_per_atom": 0.52, "mean_states_per_eV_per_atom_in_ranges_from_the_fermi_level": {"−1.5 to 0 eV": 0.42, "−0.3 to 0 eV": 0.52, "0 to 0.3 eV": 0.44, "0 to 1.5 eV": 0.37}, "shares_at_the_fermi_level_percent": {"Ga 4p": 55, "Ba 5d": 25, "Ga 4s": 12, "the rest": 8}, "states_at_the_fermi_level_per_eV_per_atom_of_its_element": {"Ba 5d": 0.77, "Ga 4s": 0.096, "Ga 4p": 0.43}}, "structure": {"cell": {"a": 4.554, "c": 7.644}, "sites": [["Ba", "1a", 0, 0, 0], ["Mg", "1b", 0, 0, 0.5], ["Ga", "4h", "1/3", "2/3", 0.3144]], "relaxed_in": "r²SCAN", "starting_structure": "a calculated one from the Alexandria database"}, "ground_state": {"method": "r²SCAN", "program": "our DFT code", "energy_above_hull_meV_per_atom": 56, "magnetic_order": "none"}, "notes_on_the_results": {"notes": ["Within 1.5 eV of the Fermi level the density of states, per eV and atom and averaged over about 0.1 eV, is highest (0.57) at +1.25 eV. Within 1.5 eV of the Fermi level it is lowest (0.24) at +0.70 eV."]}, "run_times": {"this_property": ["Our DFT code, r²SCAN single point with density of states, 2 runs (6 atoms, 405 k-points, 2,601-point k-mesh for the density of states): 33 to 34 s each on 4 vCPUs (Intel Xeon).", "Of these, the runs added for the analysis of the shells (methods run: r²SCAN) used 2.2 vCPU-minutes.", "Of these, the runs added for the analysis of the Fermi level (methods run: r²SCAN) used 2.3 vCPU-minutes.", "A calculation may also rest on runs that weren't added for it."]}}